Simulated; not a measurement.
{"formula": "GaCl3", "space_group": "C2/m", "property": "relaxed structure and ground state", "method": {"name": "r²SCAN+D4", "program": "dft", "in_general": "The crystal is relaxed with density functional theory in a plane-wave PAW code, using r²SCAN+D4, with spin. That is r²SCAN, a meta-GGA functional, with the D4 correction for dispersion forces. DFT starts from a learned potential's guess (PET-MAD or PET-OMat) where that lies near the starting structure, and from the starting structure too where the guess goes far. A few collinear magnetic orders are tried wherever a moment survives, and the relaxation keeps the starting symmetry unless such an order lowers it. All this is at 0 K, for perfectly ordered crystals, without zero-point energy, spin–orbit coupling or a Hubbard U. D4 adds an attraction between pairs of atoms, whose strength goes by their elements, their numbers of neighbours and their estimated charges, and a term for triples. For many elements the pairs' strength can change abruptly with the number of neighbours, which put steps of up to 40 meV per atom in the energies of their measured crystals as we scaled the cells. Such steps turned up with Be, Na, Mg, K, Ca, Cr, Mn, Fe, Co, Ni, Rb, Sr, Tc, Ru, Pd, In, Sn, Cs, Ba, Eu, Re, Os, Tl and Pb, though seldom with some of them. Smaller ones, of up to about 7 meV per atom, also turned up with some of the other elements, most often Mo and W."}, "structure": {"cell": {"a": 12.012, "b": 6.809, "c": 7.019, "beta": 125.84}, "sites": [["Ga", "4i", 0.1591, 0, 0.231], ["Cl", "4g", 0, 0.2393, 0], ["Cl", "4i", 0.1932, 0, 0.5643], ["Cl", "4i", 0.3215, 0, 0.1958]], "relaxed_in": "r²SCAN+D4", "starting_structure": "a measured one from the Crystallography Open Database", "before_relaxation": {"space_group": "C2/m", "cell": {"a": 11.948, "b": 6.855, "c": 7.05, "beta": 125.69}, "sites": [["Ga", "4i", 0.1587, 0, 0.23], ["Cl", "4g", 0, 0.2369, 0], ["Cl", "4i", 0.1924, 0, 0.5591], ["Cl", "4i", 0.3213, 0, 0.1953]]}}, "values": {"volume_Å3_per_atom": 29.09, "density_g_per_cm3": 2.51, "formation_energy_eV_per_atom": -1.349, "band_gap_eV": 4.77, "least_direct_gap_eV": 4.79, "magnetic_order": "none"}, "measured": ["Measured at an unlisted temperature: a = 11.948 Å, b = 6.855 Å, c = 7.050 Å and β = 125.69° (Zeitschrift für Kristallographie 219, 88, 2004; COD 8103997). The relaxed volume is 0.8% smaller. In the measured cell, the relaxed fractional coordinates put every atom within 0.04 Å of its measured place."], "notes_on_the_results": {"notes": ["Relaxed GaCl₃: space group C2/m, 8 atoms in the primitive cell, 29.09 Å³ per atom, 2.51 g/cm³", "Neighbours: Ga has 4 Cl (1 at 2.11, 1 at 2.13 and 2 at 2.30 Å) [GaCl₄ tetrahedron, angles 90 to 122°]. Cl1 has 2 Ga at 2.30 Å (90° apart). Cl2 has 1 Ga at 2.13 Å. Cl3 has 1 Ga at 2.11 Å. The shortest Ga–Ga distance is 3.26 Å.", "The strongest bonds, judged by their lengths, form separate Ga₂Cl₆ groups, and the shortest contact between those is Cl–Cl at 3.55 Å.", "Formation energy: −1.349 eV per atom, from α-Ga (space group Cmce) and Cl₂ molecules.", "Magnetism: no moments survive from a start with parallel spins.", "Band gap (r²SCAN+D4): 4.77 eV, indirect, from a point near k = (0.11, 0, 0.13) to Γ. At their nearest, the two edges' k-points lie 0.20 Å⁻¹ apart. The least direct gap is 4.79 eV, at Γ. Here k is in the reciprocal axes of the conventional cell."]}, "run_times": {"this_calculation": ["r²SCAN+D4 single point (8 atoms, 48 k-points, spin-polarised): 6 s on 4 vCPUs (AMD EPYC).", "r²SCAN+D4 relaxation (8 atoms, 48 k-points, 7 steps): 10 s on 4 vCPUs (AMD EPYC).", "r²SCAN+D4 relaxation (8 atoms, 180 k-points, 2 steps): 4 s on 16 vCPUs (AMD EPYC).", "r²SCAN+D4 single point with band energies, 2 runs (8 atoms, 48 k-points): 5 s (bands at 16 k-points) and 10 s (bands at 69 k-points) on 4 vCPUs (AMD EPYC).", "Together these used 3.1 vCPU-minutes."]}}